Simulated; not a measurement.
{"formula": "Mg2ZnMoN4", "space_group": "I-42m", "property": "band gap", "method": {"name": "HSE06, without phonons or spin–orbit coupling, but for the values that name the coupling", "program": "dft", "known_error": "In our tests on 150 semiconductors to which it gave 1 to 4 eV, HSE06 missed the measured gap by 0.3 eV on average, and was up to about 1 eV too narrow in ionic ones."}, "notes": ["HSE06's band edges were sought on its k-mesh, at points where the ground state's bands lie at or near their edges, and where its own levels pointed to a narrower gap. So a place that symmetry doesn't fix is usually taken from those bands, and is only rough.", "Coordinates of k are in the reciprocal axes of the conventional cell."], "values": {"band_gap_eV": 2.75, "gap_type": "indirect", "valence_top_at": "near k = (0.43, 0, 0)", "conduction_bottom_at": "zone-boundary point k = (0, 0, 1)", "least_direct_gap_eV": 3.21, "least_direct_gap_at": "zone-boundary point k = (0, 0, 1)", "band_gap_with_spin_orbit_eV": 2.75}, "structure": {"cell": {"a": 4.641, "c": 9.326}, "sites": [["Mg", "4d", 0, 0.5, 0.25], ["Zn", "2a", 0, 0, 0], ["Mo", "2b", 0, 0, 0.5], ["N", "8i", 0.2316, 0.2316, 0.3846]], "relaxed_in": "r²SCAN", "starting_structure": "a calculated one from the Alexandria database"}, "ground_state": {"method": "r²SCAN", "program": "dft", "energy_above_hull_meV_per_atom": 34, "band_gap_eV": 1.96, "magnetic_order": "none"}, "notes_on_the_results": {"notes": ["Spin–orbit coupling doesn't change the gap in r²SCAN on this structure, and so is taken not to change HSE06's."]}, "run_times": {"this_property": ["HSE06 single point with band energies (8 atoms, 5×5×5 k-mesh, bands at 5 k-points): 13 s on 16 vCPUs (AMD EPYC).", "r²SCAN+SOC single point with band energies (8 atoms, 5×5×5 k-mesh, with a search for the band edges over many further k-points): 9 s on 16 vCPUs (AMD EPYC).", "Together these used 5.9 vCPU-minutes.", "Of these, the runs added for a study of the band edges with spin–orbit coupling (methods run: r²SCAN+SOC) used 2.4 vCPU-minutes.", "A calculation may also rest on runs that weren't added for it."]}}